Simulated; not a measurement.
{"formula": "Sr5MnFe4O10", "space_group": "Fmmm", "property": "relaxed structure and formation energy", "method": {"name": "r²SCAN+U (U = 1.7 eV on Mn and 2.5 eV on Fe)", "program": "dft", "known_error": "On oxides and halides with a U in our tests, it missed measured formation enthalpies by 0.03 eV per atom and volumes by 1% on average. Its competing phases and elements may have used any of our builds. Put on one zero, their energies agreed within 0.13 meV per atom in nine of ten, but about one magnetic run in fifty ended in another state."}, "notes": ["A learned potential took the relaxation's first steps, and DFT finished it. No distortion of lower symmetry was looked for, except any that an order of spins or orbitals brings, so the crystal may be unstable against one.", "The hull is built from a list of measured and predicted phases of these elements, in the same method. Most of those were relaxed by a learned potential and then loosely by DFT, which in a few left the potential's cell as it was.", "The energies of the metals with a U, and of O₂, F₂ and Cl₂, each have a shift that is fitted to measured formation enthalpies.", "A label such as Sr1 counts that element's sites, in the structure's order.", "The formation energy is relative to fcc Sr (ferromagnetic in r²SCAN, unlike the real metal; the moments lower that metal by about 8 meV per Sr atom), Mn's fitted energy, Fe's fitted energy and O₂'s fitted energy.", "In our tests on oxides, the gap in r²SCAN with a U missed measured ones by 0.5 eV on average, and was about as often too wide as too narrow.", "r²SCAN+U can choose the wrong magnetic order, or give one to a crystal that really has none."], "caution": "Some of these results are doubtful; see the notes after them.", "structure": {"cell": {"a": 6.904, "b": 8.031, "c": 39.998}, "sites": [["Sr", "8f", 0.25, 0.25, 0.25], ["Sr", "16j", 0.25, 0.25, 0.0498], ["Sr", "16j", 0.25, 0.25, 0.1499], ["Mn", "4a", 0, 0, 0], ["Mn", "4b", 0, 0, 0.5], ["Fe", "8i", 0, 0, 0.0999], ["Fe", "8i", 0, 0, 0.2], ["Fe", "8i", 0, 0, 0.3], ["Fe", "8i", 0, 0, 0.4], ["O", "8h", 0, 0.2383, 0], ["O", "8i", 0, 0, 0.0488], ["O", "8i", 0, 0, 0.1501], ["O", "8i", 0, 0, 0.25], ["O", "8i", 0, 0, 0.3502], ["O", "8i", 0, 0, 0.4492], ["O", "16m", 0, 0.2474, 0.1], ["O", "16m", 0, 0.2498, 0.3]], "relaxed_in": "r²SCAN+U (U = 1.7 eV on Mn and 2.5 eV on Fe)", "before_relaxation": {"source": "a calculated one from the Materials Project", "space_group": "Fmmm", "cell": {"a": 6.97, "b": 8.145, "c": 40.536}, "sites": [["Sr", "8f", 0.25, 0.25, 0.25], ["Sr", "16j", 0.25, 0.25, 0.0497], ["Sr", "16j", 0.25, 0.25, 0.15], ["Mn", "4a", 0, 0, 0], ["Mn", "4b", 0, 0, 0.5], ["Fe", "8i", 0, 0, 0.0997], ["Fe", "8i", 0, 0, 0.2001], ["Fe", "8i", 0, 0, 0.3], ["Fe", "8i", 0, 0, 0.3999], ["O", "8h", 0, 0.2379, 0], ["O", "8i", 0, 0, 0.0488], ["O", "8i", 0, 0, 0.1501], ["O", "8i", 0, 0, 0.25], ["O", "8i", 0, 0, 0.3501], ["O", "8i", 0, 0, 0.4493], ["O", "16m", 0, 0.2478, 0.0999], ["O", "16m", 0, 0.2497, 0.3]]}}, "values": {"formation_energy_eV_per_atom": -2.338, "energy_above_hull_meV_per_atom": 42, "band_gap_eV": 0.5, "density_g_per_cm3": 5.25, "volume_Å3_per_atom": 13.86, "magnetic_order": "ferrimagnetic", "kind_of_order_is_decided_in_this_method": true, "net_moment_μB_per_formula_unit": 4.0, "dimensions_of_bonding": 3, "is_polar": false, "nearest_neighbours_Å": {"Mn–O": 1.91, "Fe–O": 1.97, "Sr–O": 2.64}, "neighbours": {"Sr1, Sr2 and Sr3": "8 O at 2.64 to 2.65 Å [SrO₈ cube]", "Mn1": "4 O (2 at 1.91 and 2 at 1.95 Å) [MnO₄ square]", "Mn2": "4 O (2 at 2.03 and 2 at 2.10 Å) [MnO₄ square]", "Fe1, Fe2, Fe3 and Fe4": "4 O at 1.97 to 2.04 Å [FeO₄ square]", "O1": "2 Mn at 1.91 and 2.10 Å (180° apart) and 4 Sr at 2.64 Å", "O2 and O6": "1 Mn at 1.95 to 2.03 Å, 1 Fe at 1.97 to 2.04 Å (Mn–O–Fe 180°) and 4 Sr at 2.65 Å", "O3, O4, O5, O7 and O8": "2 Fe at 1.99 to 2.03 Å (180° apart) and 4 Sr at 2.64 to 2.65 Å"}, "shortest_distances_of_other_pairs_Å": {"Sr–Mn": 3.31, "Sr–Fe": 3.32, "Sr–Sr": 3.45, "Mn–Mn": 3.45, "Fe–Fe": 3.45, "Mn–Fe": 4.0}, "lowest_mixture_of_other_formulas": [{"formula": "Sr3Fe2O6", "space_group": "I4/mmm", "share_of_atoms": 0.642, "formation_energy_eV_per_atom": -2.55, "structure_is_from": "the Materials Project"}, {"formula": "Sr4Mn2O7", "space_group": "P2_1/c", "share_of_atoms": 0.163, "formation_energy_eV_per_atom": -2.769, "structure_is_by_analogy": true}, {"formula": "Sr2Mn2O5", "space_group": "Pbam", "share_of_atoms": 0.113, "formation_energy_eV_per_atom": -2.611, "structure_is_from": "the Materials Project"}, {"formula": "Fe", "share_of_atoms": 0.083}], "energy_above_that_mixture_meV_per_atom": 42}, "notes_on_the_results": {"notes": ["Through their 8 O, Sr1 and Sr3 each share faces with 2 Sr, edges with 4 Sr and 8 Fe, and corners with 8 Sr. Through its 8 O, Sr2 shares faces with 2 Sr, edges with 4 Sr, 4 Mn and 4 Fe, and corners with 8 Sr. Through its 4 O, each Mn shares edges with 8 Sr, and corners with 2 Mn (Mn–O–Mn 180°) and 2 Fe. Through their 4 O, Fe1 and Fe4 each share edges with 8 Sr, and corners with 1 Mn and 3 Fe (Fe–O–Fe 180°). Through their 4 O, Fe2 and Fe3 each share edges with 8 Sr, and corners with 4 Fe (Fe–O–Fe 180°).", "Another structure of this formula, one from the Materials Project in space group Pmmm, lies 15 meV per atom above the crystal.", "The lowest calculated mixture of competing phases rests on the fitted energy of Fe, with which that metal's compounds are usually off by 0.1 eV for each of its atoms, and seldom by over 0.3. Alloys and other metal-rich compounds of Fe are left out in r²SCAN+U, and one of them might lower the mixture.", "Occupations of the d shells' natural orbitals, out of 1 for each spin, with U = 2.5 eV on Fe and 1.7 eV on Mn: Mn1, majority 1.00 × 3, 0.90, 0.46 and minority 0.57, 0.23, 0.10, 0.07, 0.06; Mn2, majority 1.00 × 2, 0.99, 0.96, 0.94 and minority 0.15, 0.11, 0.06, 0.05, 0.03; Fe1, majority 1.00 × 3, 0.98, 0.96 and minority 0.86, 0.22, 0.09, 0.06, 0.05; Fe2, majority 1.00 × 3, 0.98, 0.96 and minority 0.85, 0.23, 0.09, 0.06, 0.05. Other sites are left out.", "The electrons with a U may settle in several states, and this is the lowest that a search found in this cell.", "Whether the band gap is direct is left open, since the calculated cell is nearly 10 copies of a smaller one, whose bands it folds together."]}, "run_times": {"relaxation_and_ground_state": ["The learned potential PET-OMat, first guess at the structure, which DFT may not use (40 atoms): 9 s on 4 vCPUs (Intel Xeon).", "r²SCAN+U single point, 82 runs (spin-polarised): from 12 s (40 atoms, 21 k-points) to 3.9 min (80 atoms, 48 k-points, light settings) on 16 vCPUs, summing to 69 min.", "r²SCAN+U single point, 2 runs (40 atoms, 15 k-points, spin-polarised, light settings): 26 to 28 s each on 4 vCPUs (AMD EPYC).", "r²SCAN+U search for the lowest filling of the orbitals, 2 runs (40 atoms, 9 k-points, spin-polarised, light settings): 42 s to 4.8 min each on 4 vCPUs (AMD EPYC).", "r²SCAN+U relaxation, 5 runs (spin-polarised): from 37 s (40 atoms, 35 k-points, 6 steps) to 3.3 min (40 atoms, 400 k-points, 2 steps) on 16 vCPUs (AMD EPYC), summing to 8.8 min.", "r²SCAN+U single point (40 atoms, 21 k-points, spin-polarised): 62 s on 16 vCPUs (AMD EPYC).", "r²SCAN+U single point with band energies, 2 runs (40 atoms, 96 k-points, spin-polarised): 82 s (bands at 33 k-points) and 94 s (bands at 51 k-points) on 16 vCPUs (AMD EPYC).", "Together these used 22 vCPU-hours."]}}